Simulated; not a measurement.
{"formula": "ZrNiIn2", "space_group": "Cmcm", "property": "plasma frequency and Fermi velocity", "method": {"name": "r²SCAN", "program": "The DFT code and BoltzTraP2 26.3.1", "known_error": "In our tests on 28 metals, its plasma frequencies missed the measured ones by 13% in the median and were mostly too high, most of all in the magnets Fe and FeSn, at 1.7 and 2.6 times the measured."}, "notes": ["BoltzTraP2 interpolated the bands from 630 irreducible k-points. The sums over the Fermi surface are at 300 K, without spin–orbit coupling. The plasma frequency is Drude's, unscreened. All electrons are taken to have one mean free path λ, which isn't calculated. Correlations that make electrons heavier are left out."], "structure": {"cell": {"a": 4.18, "b": 10.064, "c": 7.132}, "sites": [["Zr", "4c", 0, 0.0662, 0.25], ["Ni", "4c", 0, 0.786, 0.25], ["In", "8f", 0, 0.3615, 0.048]], "relaxed_in": "r²SCAN", "starting_structure": "a calculated one from the Alexandria database"}, "values": {"plasma_frequency_eV": 2.69, "rms_fermi_velocity_1e5_m_per_s": 3.58, "resistivity_times_mean_free_path_1e-16_ohm_m2": 27.4, "lowest_plasma_frequency_eV": 2.28, "highest_plasma_frequency_eV": 3.1, "resistivity_times_mean_free_path_along_best_axis_1e-16_ohm_m2": 22.7, "resistivity_times_mean_free_path_along_worst_axis_1e-16_ohm_m2": 37.8}, "ground_state": {"method": "r²SCAN", "program": "dft", "energy_above_hull_meV_per_atom": 84, "magnetic_order": "none"}, "notes_on_the_results": {"notes": ["The plasma frequency is 3.10 eV along b, 2.62 along c and 2.28 along a, with a root mean square of 2.69. On their own k-mesh, these sums have 0.40 states per eV and atom at the Fermi level.", "The resistivity times λ is 22.7 × 10⁻¹⁶ Ω m² along b, 25.8 along c and 37.8 along a, with a harmonic mean of 27.4."]}, "run_times": {"this_property": ["r²SCAN single point with band energies (8 atoms, 288 k-points, bands at 102 k-points): 26 s on 4 vCPUs (Intel Xeon).", "r²SCAN single point with band energies, 4 runs (8 atoms, 288 k-points): from 7 s (bands at 228 k-points) to 31 s (bands at 320 k-points) on 16 vCPUs, summing to 59 s.", "BoltzTraP2, band interpolation and Boltzmann transport, 3 runs (8 atoms, 6 bands): from 4 s (102 irreducible k-points) to 5 s (630 irreducible k-points) on 4 vCPUs (Intel Xeon), summing to 13 s.", "Together these used 18 vCPU-minutes."]}}